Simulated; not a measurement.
{"formula": "RbAuUSeS2", "space_group": "Cmcm", "property": "orbital make-up of the electronic states", "method": {"name": "r²SCAN+rVV10, with Löwdin's projections of the states", "program": "our DFT code", "known_error": "In our tests on 61 crystals, our DFT code and VASP agreed within 0.05 eV on a centre and 1 point on a share nine times in ten, but another choice of orbitals often changes a share by 10 to 60% of itself, and typically moves a centre by 0.1 eV, or by 0.3 for an early metal's d and 0.7 for a metal's p."}, "notes": ["Our DFT code projects the states on free atoms' orbitals, made orthogonal by Löwdin's method, and our own script averages over energy, so counts and shares are approximate.", "A shell's centre is the mean energy of the middle 80% of its filled states, over all its element's atoms, and its marks are the means around their 10% and 90% points. Its count includes its share of the bonds, so a formally empty shell has one too.", "Energies are from the valence-band top, and states are counted down to −12 eV, or −17 for Rb 4p, U 6d, Se 4p and S 3p. A shell may have gaps between its marks, so its centre is a mean and needn't be a level. Weight in a distant band can pull a mark far out, and the centre too.", "In reality the 5f states of U are much changed by spin–orbit coupling and by correlation, which are left out, so their figures are only a rough guide.", "The shares of the highest filled and the lowest empty state are means over any states that are degenerate with them. Those within 0.3 eV can differ, since a flatter band nearby can outweigh that state.", "The rest of the states lies in shells that aren't named, such as most elements' outer s, or in no orbital, as between the atoms. Most metals' empty p shells aren't projected on, so their neighbours' counts and shares take in part of that weight.", "The d shell of U is wide enough to take in part of the neighbours' states, so its weight in the filled states can be too high.", "These states are calculated without spin–orbit coupling, which would split Au 5d, Rb 4p and Se 4p.", "The remaining notes are on the crystal's structure and ground state.", "A partly filled 5f shell has several states in r²SCAN, and a calculation can end in one that is up to 0.1 eV per atom above the lowest, with another gap and another ranking of the magnetic orders.", "The ground state's moments on uranium are the spins alone, without the orbital moments that spin–orbit coupling brings. The real moments on uranium, and their order, may be quite different, or they may vanish.", "r²SCAN puts the filled 5f levels of uranium too high and the empty ones too low, so the real gap may be much wider than r²SCAN's.", "The ground state leaves out spin–orbit coupling, which may narrow its gap.", "r²SCAN+rVV10 can choose the wrong magnetic order, or give one to a crystal that really has none."], "caution": "The crystal's structure or ground state is in some doubt; see the notes after the results.", "structure": {"cell": {"a": 4.123, "b": 14.725, "c": 10.619}, "sites": [["Rb", "4c", 0, 0.2495, 0.25], ["Au", "4c", 0, 0.5526, 0.25], ["U", "4a", 0, 0, 0], ["Se", "4c", 0, 0.931, 0.25], ["S", "8f", 0, 0.3802, 0.5426]], "relaxed_in": "r²SCAN+rVV10", "starting_structure": "a calculated one from the Open Quantum Materials Database"}, "values": {"filled_shells": {"Rb 4p": {"electrons_per_atom": 6.0, "centre_eV": -11.39, "lower_mark_eV": -11.5, "upper_mark_eV": -11.3}, "Au 5d": {"electrons_per_atom": 9.5, "centre_eV": -4.33, "lower_mark_eV": -5.5, "upper_mark_eV": -1.8}, "U 6d": {"electrons_per_atom": 2.4, "centre_eV": null, "lower_mark_eV": null, "upper_mark_eV": -2.0}, "U 5f": {"electrons_per_atom": 2.9, "centre_eV": -0.81, "lower_mark_eV": -2.7, "upper_mark_eV": -0.2}, "Se 4p": {"electrons_per_atom": 4.6, "centre_eV": -3.07, "lower_mark_eV": -5.2, "upper_mark_eV": -1.2}, "S 3p": {"electrons_per_atom": 4.6, "centre_eV": -3.19, "lower_mark_eV": -5.4, "upper_mark_eV": -1.5}}, "shares_within_0.3_eV_of_the_valence_band_top_percent": {"U 5f": 83, "S 3p": 7, "Se 4p": 4, "U 6d": 2, "Au 5d": 1, "the rest": 2}, "shares_within_0.3_eV_of_the_conduction_band_bottom_percent": {"U 5f": 86, "S 3p": 4, "Se 4p": 3, "U 6d": 3, "Au 5d": 1, "the rest": 3}, "shares_of_the_highest_filled_state_percent": {"U 5f": 79, "S 3p": 12, "Se 4p": 6, "Au 5d": 2, "the rest": 1}, "shares_of_the_lowest_empty_state_percent": {"U 5f": 87, "U 6d": 6, "Se 4p": 2, "S 3p": 1, "the rest": 4}}, "ground_state": {"method": "r²SCAN+rVV10", "program": "our DFT code", "energy_above_hull_meV_per_atom": 12, "magnetic_order": "antiferromagnetic"}, "notes_on_the_results": {"notes": ["Part of U 6d lies far down, among the s bands, which pull its lower mark down to −13.2 eV, and can pull its centre too, which comes out at −4.90 eV, so neither is given as a value.", "The highest energy at which Rb 4p holds most of the states is −11.24 eV, and the next band begins 4.95 eV above that.", "The remaining notes are on the crystal's structure and ground state.", "Against the structure on which the magnetic orders were first compared, the lowest one's relaxation strains the crystal by up to 1.7% and shifts atoms by up to 0.04 Å."]}, "run_times": {"this_property": ["Our DFT code, r²SCAN+rVV10 single point with density of states (12 atoms, 192 k-points, 1,176-point k-mesh for the density of states, spin-polarised): 1.8 min on 16 vCPUs (AMD EPYC)."]}}